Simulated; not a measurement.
{"title": "On GaF₃(01-12) with one added GaF₃ unit, one Ga atom takes 3 I in exchange for the surface's halide", "sort": "ligand exchange", "process": "A model of a step in thermal atomic layer etching. Materials and reagents are varied systematically, so this pair needn't be a known or workable etch.", "surface": "GaF₃(01-12) with one added GaF₃ unit. The reacting atom is the added Ga. It starts with 6 F as neighbours, of which 1 F is terminal.", "notation": "Each energy is that of its equation's right side less the left, so it's negative where energy is released. What isn't in square brackets is a gas.", "series": [{"series": "On fluorides and fluorinated surfaces, a metal atom takes 3 I in exchange for the surface's halide", "what_changes": "the surface", "here": "GaF₃(01-12) with one added GaF₃ unit"}, {"series": "On surfaces of GaF₃, a metal atom takes 3 I in exchange for the surface's halide", "what_changes": "the face or the site", "here": "GaF₃(01-12) with one added GaF₃ unit"}, {"series": "On GaF₃(01-12) with one added GaF₃ unit, one Ga atom takes 3 of an anionic ligand in exchange for the surface's halide", "what_changes": "the ligand", "here": "I"}, {"series": "On GaF₃(01-12) with one added GaF₃ unit, one Ga atom takes one I after another", "what_changes": "their number", "here": 3}, {"series": "On fluorides and fluorinated surfaces, a metal atom takes as many I as its valence", "what_changes": "the surface", "here": "GaF₃(01-12) with one added GaF₃ unit"}], "method": {"slab": "The slab was cut from the crystal, at r²SCAN+rVV10's lattice, as a stoichiometric and nonpolar one whose ending the learned potential PET-MAD chose. Both its sides were relaxed in r²SCAN+rVV10 before its lowest atoms were held. One formula unit was then put on top, in the lowest place that the potential found, as a model of a rough surface. For this record DFT relaxed all but the 56 held atoms of the slab's 196 (Ga₄₉F₁₄₇), in a periodic cell of 14.21 by 14.21 Å at 86° (2.01 nm²) that is 32.5 Å high.", "dft": "Plane-wave PAW DFT in our DFT code, with a cutoff of 570 eV (around which the plane waves fade out), the Γ point alone, Gaussian smearing of 0.02 eV and a dipole correction. Each gas is one molecule in a box, at the same cutoff. Structures were converged on r²SCAN+rVV10's own forces, to 0.03 eV/Å unless a doubt says otherwise, by our optimiser, in which a learned potential only chooses the next point. Each energy is then a single point with a search for lower electronic states, magnetic ones included. The values in HSE06-D3(BJ), rev-vdW-DF2, RPBE and ωB97M-V are such single points on r²SCAN+rVV10's structures, and not those methods' own minima or saddles. RPBE has no dispersion term, so can put a state that dispersion binds, as it does a large adsorbed molecule, far too high.", "search": "Each changed surface was searched with the potential PET-MAD-S 1.6, learned from r²SCAN without spin, with D3(BJ) added, in 432 to 480 relaxations from random starts, short hot dynamics, ligands placed anew and hops of anions. Only forms in which every ligand is whole and bonded to the reacting atom, and no other metal atom has moved by over 1.6 Å, were counted. Those counts include a deeper search, from new starts and with more moves of anions, for the surface with 2 I on its Ga atom and 2 F fewer, the surface with 3 I on its Ga atom and 3 F fewer and the surface without its Ga atom and 3 F. The vacancy was also searched without the limit on moves, which gained 0.1 eV at most. More starts were then made from these states' forms and their relatives' (with other ligands, or more or fewer, on this slab or a like one), and most were first relaxed and ranked with a second learned potential. Such a start led DFT to the given form of [the surface with 3 I on its Ga atom and 3 F fewer]. This record's counts and times leave out that ranking, and the starts that weren't kept. Molecules' shapes and spins were searched with the learned potential OrbMol-v2. DFT relaxed the lowest one or few of each, and its own lowest is given. A lower form may exist.", "crystal": "The bulk crystal is GaF₃ in the space group R-3c, relaxed in r²SCAN+rVV10, with a 5×5×5 mesh of k-points."}, "known_errors": ["This sort missed our check against the temperatures at which chlorosilanes and TiCl₄ begin to etch fluoride powders, which tests only an order. Over 17 cases, the energy of an atom's whole removal from one flat face in r²SCAN+rVV10 put 28 of 38 like pairs (74%) in the measured order, where the mark was 75% and chance gives 50%. Those cases rest on seven slabs, and no other ligand or sort of surface was tested.", "A search with twice the effort and another seed led DFT to a form of one of the changed surfaces over 0.1 eV lower in 11 of 46 repeated cases (by up to 1.33 eV). Those repeats were made without any deeper search. On halides, slabs with 1.5 to 2.1 times the atoms changed 12 cases' energies by 0.076 eV on average (2.1% of their mean size), and by at most 0.22. VASP, on the same structures and where it found the same total moments, changed 26 cases' energies by 0.035 eV on average (1.3% of their mean size), and by at most 0.18. A finer k-mesh changed 24 cases' energies by 0.007 eV on average (0.2% of their mean size), and by at most 0.08.", "With two or more ligands on the atom, one search alone can miss a far lower form. ", "Molecules and crystals passed our check of the changes between like cases, against measured or tabulated enthalpies, which include the vibrations that these energies lack. r²SCAN+rVV10's mean errors, with their shares of the enthalpies' mean size, were 0.17 eV (5%) for 19 sublimations of halides, 0.10 eV (9%) for 13 gaseous dimers and adducts, 0.31 eV (33%) for 9 gas reactions that each exchange two to four F for Cl (half of it from InF₃ alone) and 0.33 eV (35%) for 4 reactions that form gaseous acetylacetonates. In the first two groups its values mostly lie above the enthalpies. On r²SCAN+rVV10's structures the four shares were 4, 8, 50 and 52% in HSE06-D3(BJ); 11, 10, 39 and 46% in rev-vdW-DF2; 43, 42, 41 and 53% in RPBE; 4, 5, 35 and 24% in ωB97M-V.", "Energies are electronic ones, extrapolated to no smearing, with no zero-point, thermal or entropy terms and no spin–orbit coupling. They hold for this slab and coverage, and the slab's size wasn't varied for this case.", "These are differences between minima. No barrier was calculated, nor any decomposition of the ligands, and each gas is the one written molecule, though some would condense or form larger ones."], "values": [{"quantity": "energy to take up the last ligand from its acid", "definition": "[the surface with 2 I on its Ga atom and 2 F fewer] + HI → [the surface with 3 I on its Ga atom and 3 F fewer] + HF", "eV": {"r²SCAN+rVV10": -0.12, "HSE06-D3(BJ)": -0.37, "rev-vdW-DF2": -0.23, "RPBE": -0.06, "ωB97M-V": -0.1}, "agreement": "The 4 methods with dispersion agree on the sign, and span 0.27 eV, at least twice the size of r²SCAN+rVV10's value. RPBE, without dispersion, has the same sign as r²SCAN+rVV10."}, {"quantity": "energy for the atom to leave with its ligands", "definition": "[the surface with 3 I on its Ga atom and 3 F fewer] → [the surface without its Ga atom and 3 F] + GaI₃", "eV": {"r²SCAN+rVV10": 2.2, "HSE06-D3(BJ)": 2.03, "rev-vdW-DF2": 1.69, "ωB97M-V": 2.07}}, {"quantity": "energy for the atom to leave as its plain halide", "definition": "[the starting surface] → [the surface without its Ga atom and 3 F] + GaF₃", "eV": {"r²SCAN+rVV10": 3.0, "HSE06-D3(BJ)": 2.49, "rev-vdW-DF2": 2.16, "RPBE": 0.95, "ωB97M-V": 2.8}, "agreement": "The 4 methods with dispersion agree on the sign, and span 0.84 eV, or 28% of r²SCAN+rVV10's value. RPBE, without dispersion, has the same sign as r²SCAN+rVV10."}, {"quantity": "energy of the whole removal from this site", "definition": "[the starting surface] + 3 HI → [the surface without its Ga atom and 3 F] + GaI₃ + 3 HF", "eV": {"r²SCAN+rVV10": 1.27, "HSE06-D3(BJ)": 0.43, "rev-vdW-DF2": 0.46, "RPBE": -0.74, "ωB97M-V": 1.08}, "agreement": "The 4 methods with dispersion agree on the sign, and span 0.84 eV, or 66% of r²SCAN+rVV10's value. RPBE, without dispersion, has the opposite sign to r²SCAN+rVV10."}, {"quantity": "energy of the whole removal from the bulk crystal", "definition": "[one Ga atom's share of the bulk crystal] + 3 HI → GaI₃ + 3 HF", "eV": {"r²SCAN+rVV10": 1.2, "HSE06-D3(BJ)": 0.48, "rev-vdW-DF2": 0.52, "ωB97M-V": 1.03}}, {"quantity": "dimerisation energy of the product", "definition": "2 GaI₃ → (GaI₃)₂", "eV": {"r²SCAN+rVV10": -0.85, "HSE06-D3(BJ)": -0.96, "rev-vdW-DF2": -0.71, "RPBE": -0.27, "ωB97M-V": -0.79}, "agreement": "The 4 methods with dispersion agree on the sign, and span 0.25 eV, or 29% of r²SCAN+rVV10's value. RPBE, without dispersion, has the same sign as r²SCAN+rVV10."}, {"quantity": "energy to take up the last ligand from another reagent", "definition": "[the surface with 2 I on its Ga atom and 2 F fewer] + SiI₄ → [the surface with 3 I on its Ga atom and 3 F fewer] + SiFI₃", "eV": {"r²SCAN+rVV10": -0.69, "HSE06-D3(BJ)": -0.74, "rev-vdW-DF2": -0.73, "ωB97M-V": -0.68}}, {"quantity": "energy of the whole removal from this site by that reagent", "definition": "[the starting surface] + 3 SiI₄ → [the surface without its Ga atom and 3 F] + GaI₃ + 3 SiFI₃", "eV": {"r²SCAN+rVV10": -0.44, "HSE06-D3(BJ)": -0.69, "rev-vdW-DF2": -1.05, "RPBE": -2.19, "ωB97M-V": -0.64}, "agreement": "The 4 methods with dispersion agree on the sign, and span 0.61 eV, or 139% of r²SCAN+rVV10's value. RPBE, without dispersion, has the same sign as r²SCAN+rVV10."}], "notes": ["In the search for the surface with 3 I on its Ga atom and 3 F fewer, the learned potential met a form 0.29 eV below the given one, in which a ligand was no longer bonded to the reacting atom, and which DFT didn't calculate. That form was passed over, so the state may be metastable.", "With 3 I, the Ga atom has moved 3.3 Å from its site."], "states": {"about": "All of these are r²SCAN+rVV10's, unless a key names another method. An atom's number is its place in the cell, and a bonded neighbour is any atom within about 1.3 times the sum of the covalent radii. A slab's gap and edges are those of the whole thin slab at its k-points, surface states and underside included, so they aren't the material's own. Where a molecule has no bound empty level, its LUMO is a state of its box. The dipole is the whole cell's, and is positive where its positive end is on top. Numbers differ from state to state. Positions are those of the reacting atom, its ligands and their bonded neighbours, or of the atoms around a vacancy, with the vacuum along +z.", "each": [{"state": "the starting surface", "formula": "Ga₄₉F₁₄₇", "bonded_neighbours_Å": {"Ga193": "F195 1.72, F194 1.91, F196 1.93, F177 1.97, F184 1.98, F172 2.29"}, "bonds_that_tie_it_to_the_surface_Å": {"Ga193": [1.91, 1.93, 1.97, 1.98, 2.29]}, "bader_charges_e": {"Ga193": 2.18}, "gap_eV": {"r²SCAN+rVV10": 4.47, "HSE06-D3(BJ)": 6.02}, "band_edges_from_the_vacuum_eV": {"r²SCAN+rVV10": {"highest_filled": -10.18, "lowest_empty": -5.71}, "HSE06-D3(BJ)": {"highest_filled": -11.37, "lowest_empty": -5.35}}, "dipole_e_Å": 0.08, "positions_Å": "F172 0.56 9.53 14.96; F177 -1.67 8.30 16.71; F184 1.10 10.98 16.79; Ga193 -0.15 9.48 17.13; F194 -1.40 10.79 16.54; F195 -0.20 9.50 18.85; F196 1.08 8.05 16.71"}, {"state": "the surface with 2 I on its Ga atom and 2 F fewer", "formula": "Ga₄₉I₂F₁₄₅", "other_starts_relaxed_by_dft_lie_higher_by_eV": [0.0, 0.26], "bonded_neighbours_Å": {"Ga193": "F194 1.89, F184 2.08, F97 2.08, I196 2.46, I195 2.64"}, "bonds_that_tie_it_to_the_surface_Å": {"Ga193": [1.89, 2.08, 2.08]}, "ligands'_bonds_to_metal_atoms_Å": ["I: I195–Ga44 2.67, I195–Ga193 2.64", "I: I196–Ga193 2.46"], "rise_from_its_starting_place_Å": 0.39, "bader_charges_e": {"Ga193": 1.6, "I195": -0.21, "I196": -0.32, "sum over the ligands": -0.54}, "gap_eV": {"r²SCAN+rVV10": 2.34, "HSE06-D3(BJ)": 3.16}, "dipole_e_Å": 0.72}, {"state": "the surface with 3 I on its Ga atom and 3 F fewer", "formula": "Ga₄₉I₃F₁₄₄", "other_starts_relaxed_by_dft_lie_higher_by_eV": [0.16, 0.19, 0.24, 0.37], "bonded_neighbours_Å": {"Ga192": "F177 1.96, F193 1.96, I196 2.46, I194 2.74, I195 2.86"}, "bonds_that_tie_it_to_the_surface_Å": {"Ga192": [1.96, 1.96]}, "ligands'_bonds_to_metal_atoms_Å": ["I: I194–Ga31 2.69, I194–Ga192 2.74", "I: I195–Ga30 2.61, I195–Ga192 2.86", "I: I196–Ga192 2.46"], "rise_from_its_starting_place_Å": 0.56, "bader_charges_e": {"Ga192": 1.46, "I194": -0.27, "I195": -0.32, "I196": -0.32, "sum over the ligands": -0.91}, "gap_eV": {"r²SCAN+rVV10": 2.46, "HSE06-D3(BJ)": 3.27}, "band_edges_from_the_vacuum_eV": {"r²SCAN+rVV10": {"highest_filled": -7.46, "lowest_empty": -5.0}, "HSE06-D3(BJ)": {"highest_filled": -7.91, "lowest_empty": -4.64}}, "dipole_e_Å": 0.85, "positions_Å": "Ga30 -5.65 11.30 15.06; Ga31 -5.84 7.71 14.96; F177 -2.37 8.30 16.68; Ga192 -3.36 9.65 17.69; F193 -2.10 10.79 16.72; I194 -5.25 7.66 17.58; I195 -5.32 11.73 17.61; I196 -2.49 9.71 19.99"}, {"state": "HI", "formula": "HI", "bonded_neighbours_Å": {"H1": "I2 1.61"}, "bader_charges_e": {"H1": -0.06, "I2": 0.06}}, {"state": "HF", "formula": "HF", "bonded_neighbours_Å": {"H1": "F2 0.92"}, "bader_charges_e": {"H1": 0.72, "F2": -0.72}}, {"state": "the surface without its Ga atom and 3 F", "formula": "Ga₄₈F₁₄₄", "other_starts_relaxed_by_dft_lie_higher_by_eV": [0.28, 0.46], "bonded_neighbours_Å": {"F172": "Ga44 1.84, Ga48 1.94", "F184": "Ga48 1.74", "F177": "Ga15 1.74", "Ga44": "F173 1.83, F96 1.84, F172 1.84, F171 1.85, F175 1.85", "Ga29": "F78 1.83, F135 1.84, F116 1.84, F77 1.85, F97 1.85"}, "gap_eV": {"r²SCAN+rVV10": 4.49, "HSE06-D3(BJ)": 6.03}, "dipole_e_Å": 0.01, "positions_Å": "Ga29 -2.14 11.32 14.68; Ga44 1.17 7.77 14.68; F172 1.01 9.45 15.44; F177 -2.69 8.33 16.70; F184 1.10 11.87 16.70"}, {"state": "GaI₃", "formula": "GaI₃", "bonded_neighbours_Å": {"Ga1": "I2 2.46, I3 2.46, I4 2.46"}, "bader_charges_e": {"Ga1": 1.03, "I2": -0.34, "I3": -0.34, "I4": -0.34}, "homo_lumo_gap_eV": {"r²SCAN+rVV10": 3.74, "HSE06-D3(BJ)": 4.42}, "positions_Å": "Ga1 8.20 8.28 8.62; I2 9.20 8.84 6.44; I3 6.81 6.26 8.85; I4 8.59 9.74 10.57"}, {"state": "GaF₃", "formula": "GaF₃", "bonded_neighbours_Å": {"Ga1": "F4 1.72, F2 1.72, F3 1.72"}, "bader_charges_e": {"Ga1": 2.07, "F4": -0.69}}, {"state": "(GaI₃)₂", "formula": "Ga₂I₆", "bonded_neighbours_Å": {"Ga1": "I2 2.48, I4 2.48, I7 2.69, I3 2.69", "Ga5": "I6 2.48, I8 2.48, I3 2.69, I7 2.69"}, "bader_charges_e": {"Ga1": 1.06, "Ga5": 1.06, "I8": -0.36}}, {"state": "SiI₄", "formula": "SiI₄", "bonded_neighbours_Å": {"Si1": "I5 2.44, I3 2.44, I2 2.44, I4 2.44"}, "bader_charges_e": {"Si1": 2.04, "I5": -0.51}}, {"state": "SiFI₃", "formula": "SiI₃F", "bonded_neighbours_Å": {"Si1": "F2 1.58, I5 2.42, I3 2.42, I4 2.42"}, "bader_charges_e": {"Si1": 2.5, "F2": -0.87, "I5": -0.54}}]}, "run_times": ["r²SCAN+rVV10 relaxation in our DFT code, with the learned potential PET-MAD choosing the steps, 16 runs (192 to 196 atoms): 109 to 524 s each on 16 vCPUs (AMD EPYC, AMD EPYC 9755, Intel Xeon).", "r²SCAN+rVV10 single point in our DFT code, with a search for lower electronic states, 16 runs (192 to 196 atoms): 130 to 934 s each on 16 vCPUs (AMD EPYC, AMD EPYC 9755, Intel Xeon).", "search for low forms with the learned potential PET-MAD and D3(BJ), 10 runs (192 to 196 atoms): 1,784 to 5,739 s each on 16 vCPUs (AMD EPYC, Intel Xeon).", "rev-vdW-DF2 single point in our DFT code, with a search for lower electronic states, 5 runs (192 to 196 atoms): 103 to 236 s each on 16 vCPUs (AMD EPYC, AMD EPYC 9755, Intel Xeon).", "RPBE single point in our DFT code, with a search for lower electronic states, 5 runs (192 to 196 atoms): 83 to 213 s each on 16 vCPUs (AMD EPYC, AMD EPYC 9755, Intel Xeon, Intel Xeon 6975P-C).", "HSE06-D3(BJ) single point in our DFT code, with a search for lower electronic states, 3 runs (192 to 196 atoms): 747 to 936 s each on 16 vCPUs (Intel Xeon).", "a run of our DFT code that needed more memory, 3 runs (192 to 196 atoms): 757 to 2,303 s each on 16 vCPUs (AMD EPYC, Intel Xeon).", "ωB97M-V single point in our DFT code, with a search for lower electronic states, 3 runs (192 to 196 atoms): 1,040 to 5,273 s each on 32 vCPUs (AMD EPYC, Intel Xeon).", "HSE06-D3(BJ) single point in our DFT code, with a search for lower electronic states, 2 runs (196 atoms): 23 to 24 s each on one H100.", "ωB97M-V single point in our DFT code, with a search for lower electronic states, 2 runs (196 atoms): 71 to 78 s each on one H100.", "search for a molecule's low forms with the learned potential OrbMol-v2, 7 runs (2 to 7 atoms): 9 to 16 s each on 8 vCPUs (AMD EPYC, Intel Xeon).", "r²SCAN+rVV10 relaxation of a molecule in our DFT code, with the learned potential OrbMol-v2 choosing the steps, 7 runs (2 to 8 atoms): 12 to 37 s each on 16 vCPUs (AMD EPYC, Intel Xeon).", "r²SCAN+rVV10 single point of a molecule in our DFT code, with a search for lower electronic states, 6 runs (2 to 5 atoms): 29 to 211 s each on 8 vCPUs (AMD EPYC, Intel Xeon).", "rev-vdW-DF2 single point of a molecule in our DFT code, with a search for lower electronic states, 6 runs (2 to 5 atoms): 18 to 76 s each on 8 vCPUs (AMD EPYC, Intel Xeon).", "RPBE single point of a molecule in our DFT code, with a search for lower electronic states, 6 runs (2 to 5 atoms): 9 to 71 s each on 8 vCPUs (AMD EPYC, Intel Xeon).", "HSE06-D3(BJ) single point of a molecule in our DFT code, with a search for lower electronic states, 3 runs (2 to 4 atoms): 19 to 23 s each on 8 vCPUs (AMD EPYC).", "ωB97M-V single point of a molecule in our DFT code, with a search for lower electronic states, 3 runs (2 to 4 atoms): 61 to 90 s each on 8 vCPUs (AMD EPYC).", "HSE06-D3(BJ) single point of a molecule in our DFT code, with a search for lower electronic states, 2 runs (4 to 8 atoms): 54 to 58 s each on 16 vCPUs (AMD EPYC, AMD EPYC 9755).", "ωB97M-V single point of a molecule in our DFT code, with a search for lower electronic states, 2 runs (4 to 8 atoms): 90 to 232 s each on 16 vCPUs (Intel Xeon).", "r²SCAN+rVV10 single point of a molecule in our DFT code, with a search for lower electronic states (8 atoms): 135 s on 16 vCPUs (Intel Xeon).", "rev-vdW-DF2 single point of a molecule in our DFT code, with a search for lower electronic states (8 atoms): 31 s on 16 vCPUs (Intel Xeon).", "RPBE single point of a molecule in our DFT code, with a search for lower electronic states (8 atoms): 15 s on 16 vCPUs (Intel Xeon).", "HSE06-D3(BJ) single point of a molecule in our DFT code, with a search for lower electronic states, 2 runs (5 atoms): 11 to 17 s each on one H200.", "ωB97M-V single point of a molecule in our DFT code, with a search for lower electronic states, 2 runs (5 atoms): 18 to 20 s each on one H200.", "r²SCAN+rVV10 single point of the bulk crystal in our DFT code, with a search for lower electronic states (8 atoms): 5 s on 16 vCPUs (AMD EPYC).", "rev-vdW-DF2 single point of the bulk crystal in our DFT code, with a search for lower electronic states (8 atoms): 5 s on 16 vCPUs (AMD EPYC).", "RPBE single point of the bulk crystal in our DFT code, with a search for lower electronic states (8 atoms): 4 s on 16 vCPUs (AMD EPYC).", "HSE06-D3(BJ) single point of the bulk crystal in our DFT code, with a search for lower electronic states (8 atoms): 56 s on 16 vCPUs (AMD EPYC).", "ωB97M-V single point of the bulk crystal in our DFT code, with a search for lower electronic states (8 atoms): 18 s on one H200."]}